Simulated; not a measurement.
{"formula": "Li2B4O7", "space_group": "I4_1cd", "property": "relaxed structure and ground state", "method": {"name": "PBE", "program": "dft", "in_general": "The crystal is relaxed with density functional theory in a plane-wave PAW code, using PBE, a GGA functional, with spin. DFT starts from a learned potential's guess (PET-MAD or PET-OMat) where that lies near the starting structure, and from the starting structure too where the guess goes far. A few collinear magnetic orders are tried wherever a moment survives, and the relaxation keeps the starting symmetry unless such an order lowers it. All this is at 0 K, for perfectly ordered crystals, without zero-point energy, spin–orbit coupling, a Hubbard U or long-range dispersion forces."}, "values": {"volume_Å3_per_atom": 9.59, "density_g_per_cm3": 2.25, "formation_energy_eV_per_atom": -2.422, "band_gap_eV": 5.64, "least_direct_gap_eV": 5.68, "magnetic_order": "none"}, "structure": {"cell": {"a": 9.56, "c": 10.912}, "sites": [["Li", "16b", 0.1691, 0.1829, 0], ["B", "16b", 0.0462, 0.1137, 0.7514], ["B", "16b", 0.0778, 0.331, 0.6183], ["O", "8a", 0, 0, 0.1757], ["O", "16b", 0.0644, 0.3466, 0.0975], ["O", "16b", 0.0761, 0.1742, 0.3208], ["O", "16b", 0.1263, 0.2219, 0.6871]], "relaxed_in": "PBE", "starting_structure": "a measured one from the Crystallography Open Database", "before_relaxation": {"space_group": "I4_1cd", "cell": {"a": 9.479, "c": 10.29}, "sites": [["Li", "16b", 0.1497, 0.1651, 0], ["B", "16b", 0.0537, 0.1125, 0.7316], ["B", "16b", 0.0861, 0.3319, 0.5999], ["O", "8a", 0, 0, 0.1492], ["O", "16b", 0.0568, 0.3438, 0.0803], ["O", "16b", 0.0671, 0.1776, 0.3054], ["O", "16b", 0.1372, 0.2183, 0.6645]]}}, "measured": ["Measured at an unlisted temperature: a = 9.479 Å and c = 10.290 Å (Muradyan et al., Kristallografiya 34, 1400, 1989; COD 1511473). The relaxed volume is 7.9% larger. In the measured cell, the relaxed fractional coordinates put every atom within 0.31 Å of its measured place."], "notes_on_the_results": {"notes": ["Relaxed Li₂B₄O₇: space group I4_1cd, 52 atoms in the primitive cell, 9.59 Å³ per atom, 2.25 g/cm³", "Neighbours: Li has 4 O at 1.97 to 2.14 Å [LiO₄, with angles of 68 to 142°]. B1 has 4 O at 1.44 to 1.54 Å. B2 has 3 O (1 at 1.37, 1 at 1.38 and 1 at 1.39 Å). O1 has 2 B at 1.44 Å (110° apart). O2 has 2 B at 1.39 and 1.54 Å (119° apart) and 2 Li at 2.02 and 2.14 Å. O3 and O4 have 2 B at 1.37 to 1.51 Å (116 to 129° apart) and 1 Li at 1.97 to 2.01 Å. The shortest Li–Li distance is 3.08 Å.", "Formation energy: −2.422 eV per atom, from bcc Li (space group Im-3m), α-rhombohedral B (space group R-3m) and O₂ molecules.", "Magnetism: no moments survive from a start with parallel spins.", "Band gap (PBE): 5.64 eV, indirect, from the zone-boundary point k = (0, 0, 1) to Γ. The least direct gap is 5.68 eV, at Γ. Here k is in the reciprocal axes of the conventional cell."]}, "run_times": {"this_calculation": ["The learned potential PET-MAD, first guess at the structure, which DFT may not use (52 atoms): 11 s on 4 vCPUs (Intel Xeon).", "PBE single point, 2 runs (52 atoms): 23 s (72 k-points) and 74 s (3×3×3 k-mesh, spin-polarised) on 4 vCPUs (Intel Xeon).", "PBE relaxation (52 atoms, 3×3×3 k-mesh, 10 steps): 45 s on 16 vCPUs (AMD EPYC).", "PBE single point with band energies, 2 runs (52 atoms, 3×3×3 k-mesh): 12 s (bands at 12 k-points) and 48 s (bands at 37 k-points) on 16 vCPUs.", "Together these used 35 vCPU-minutes."]}}